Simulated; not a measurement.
{"formula": "ScPdPtGa", "space_group": "F-43m", "property": "plasma frequency and Fermi velocity", "method": {"name": "r²SCAN", "program": "The DFT code and BoltzTraP2 26.3.1", "known_error": "In our tests on 28 metals, its plasma frequencies missed the measured ones by 13% in the median and were mostly too high, most of all in the magnets Fe and FeSn, at 1.7 and 2.6 times the measured."}, "notes": ["BoltzTraP2 interpolated the bands from 120 irreducible k-points. The sums over the Fermi surface are at 300 K, without spin–orbit coupling. The plasma frequency is Drude's, unscreened. All electrons are taken to have one mean free path λ, which isn't calculated. Correlations that make electrons heavier are left out."], "structure": {"cell": {"a": 6.345}, "sites": [["Sc", "4a", 0, 0, 0], ["Pd", "4c", 0.25, 0.25, 0.25], ["Pt", "4d", 0.75, 0.75, 0.75], ["Ga", "4b", 0.5, 0.5, 0.5]], "relaxed_in": "r²SCAN", "starting_structure": "a calculated one from the Alexandria database"}, "values": {"plasma_frequency_eV": 5.99, "rms_fermi_velocity_1e5_m_per_s": 6.99, "resistivity_times_mean_free_path_1e-16_ohm_m2": 9.75}, "ground_state": {"method": "r²SCAN", "program": "dft", "energy_above_hull_meV_per_atom": 36, "magnetic_order": "none"}, "notes_on_the_results": {"notes": ["On their own k-mesh, these sums have 0.45 states per eV and atom at the Fermi level."]}, "run_times": {"this_property": ["r²SCAN single point with band energies, 3 runs (4 atoms, 9×9×9 k-mesh): from 7 s (bands at 56 k-points) to 17 s (bands at 320 k-points) on 4 vCPUs (AMD EPYC), summing to 32 s.", "BoltzTraP2, band interpolation and Boltzmann transport, 2 runs (4 atoms, 3 bands): 10 s (120 irreducible k-points) and 12 s (56 irreducible k-points) on 4 vCPUs (Intel Xeon).", "Together these used 3.6 vCPU-minutes."]}}